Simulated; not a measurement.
{"material": "Pbcn W₂C(010) on C2/c Pd₅B₂(11-1)", "family": "joints between two conductors", "design": {"substrate": "Pd5B2", "film": "W2C", "fit": 1}, "method": "One abrupt interface between two stoichiometric slabs in vacuum, at 0 K, with the film strained to the substrate. Indices are on the axes of each space group's standard setting. Each crystal was relaxed beforehand in r²SCAN+rVV10 in VASP. The learned potential PET-MAD ranked its faces and endings, and with D3 chose the arrangement, and but for magnetic metals and some other magnets set the film's thinning and inner displacements and each slab's far face, which DFT holds as they are. r²SCAN+rVV10 in our DFT code (PAW, 480 eV, dipole correction) relaxed up to 6 Å on each side of the interface, and the same atoms of each slab alone, for up to three pairs of endings. The values are those of the pair with the highest work of separation less the cost of its two cuts, which is the potential's less what the bare slabs gain in DFT.", "check_against_measurements": {"summary": "The works were compared with published values for 30 pairs. The 6 pairs of solid elements, whose values rest on estimated surface energies, were 0.27 J/m² off (root mean square), but the 24 of a metal on a carbide, nitride or boride, mostly measured as liquid drops and then raised by 28% (the median by which the solid metals' calculated surface energies exceed their liquids' measured surface tensions), were 1.3 J/m² too high on average, and their differences hardly beat predicting none (1.15 against 1.26 J/m²). The work functions of 41 faces, nearly all of elements, were 0.31 eV off, and 0.11 eV too low on average. Works between other compounds, and the distance, are unchecked. About a fifth of the library was added after this comparison: most of its magnets, ordered alloys and semimetals, every crystal of over 24 atoms, and those with Pr, Nd or a noble gas.", "properties": {"work of separation": {"bar": "missed, with an error in a change of 1.18 J/m², against a bar of 0.45 and 1.44 for predicting no change", "least_change_taken_as_resolved": "1.45 J/m²"}, "contact potential": {"bar": "missed, with an error in a change of 0.41 eV, against a bar of 0.30 and 0.82 for predicting no change", "least_change_taken_as_resolved": "0.45 eV"}}}, "warnings": ["Nothing tests how far the two crystals would react in time, or whether this interface could be grown. Other faces, endings or oxygen contents can give very different values."], "substrate": {"formula": "Pd5B2", "space_group": "C2/c", "lattice_lengths_A": [12.818, 4.963, 5.477], "face": "(11-1)", "cells_in_the_ending": 1, "outer_planes_before_relaxing": "Pd, Pd₂B at 0.5 Å, PdB at 0.9 Å, Pd₂ at 1.5 Å", "on_the_relaxed_bare_face": "each element's outermost atom lies at a depth of 0.0 Å for Pd and 0.6 Å for B", "bare_work_function_eV": 4.9}, "film": {"formula": "W2C", "space_group": "Pbcn", "lattice_lengths_A": [4.705, 6.063, 5.194], "face": "(010)", "cells_in_the_ending": 1, "outer_planes_before_relaxing": "W₂C, W₂C at 1.6 Å", "on_the_relaxed_bare_face": "each element's outermost atom lies at a depth of 0.0 Å for C and 0.3 Å for W", "note": "The lattice lengths are the unstrained crystal's, and the bare levels the strained film's.", "bare_work_function_eV": 4.83}, "fit": "4 cells of W₂C(010) on 2 of Pd₅B₂(11-1), with [10-1] along [1-10], in 96.0 Å² and 208 atoms; the film is strained by +1.7% and −3.5% in the plane and +1.2% along its normal", "values": {"work_of_separation_J_per_m2": 3.78, "shortest_distance_across_A": 1.58, "contact_potential_eV": -0.07}, "standard_errors": {"work_of_separation_J_per_m2": 0.03, "contact_potential_eV": 0.19, "shortest_distance_across_A": 0.22}, "definitions": {"work_of_separation_J_per_m2": "The energy to part the interface into two relaxed slabs, with the film still strained.", "shortest_distance_across_A": "The shortest distance between an atom of the substrate and one of the film.", "contact_potential_eV": "The film's work function less the substrate's, on the bare faces that join.", "standard_errors": "Rough allowances for tied endings, a field in a slab, charge in r²SCAN's bands or a semimetal's gap on the k-mesh. They aren't statistical, and leave out the method's own error."}, "search": ["the learned potential PET-MAD, with D3's dispersion, relaxed 32 placings of 2 pairs of endings, and has a work of separation of 3.81 J/m² for this one", "Pd₅B₂ ends, before relaxing and in one cell of its face, in Pd, Pd₂B at 0.5 Å, PdB at 0.9 Å, Pd₂ at 1.5 Å", "W₂C ends, before relaxing and in one cell of its face, in W₂C, W₂C at 1.6 Å"], "other_endings": ["in the same DFT with W₂C ending in W₂C, W₂C at 1.5 Å, which ranks 0.09 J/m² behind: contact potential −0.45 eV and work of separation 3.73 J/m², with a bare work function of 4.46 eV for W₂C and C–Pd nearest across (its joined cell's furthest atom, of B, moved 1.61 Å; less sure, for a rearranged joined cell and the start of a reaction or of mixing)", "another pair of endings ties with the first, in this ranking or in the potential's alone, so its values could have come first"], "bonding": "shortest distance across 1.58 Å (C–B, the film's atom first); contacts within 1.17 times their covalent radii and 0.7 Å of both atoms' shortest: C–B 1.0 per nm² at 1.58 Å, C–Pd 4.2 per nm² at 2.03–2.37 Å, W–B 5.2 per nm² at 2.24–2.60 Å, W–Pd 13.5 per nm² at 2.47–2.97 Å", "structure": {"cell_A": [[6.873, 0.0, 0.0], [-2.02, 13.962, 0.0], [0.0, 0.0, 40.32]], "symbols": "Pd Pd Pd B Pd B Pd Pd B Pd B Pd Pd Pd Pd Pd Pd B Pd B Pd Pd B Pd B Pd Pd Pd Pd Pd Pd B Pd B Pd Pd B Pd B Pd Pd Pd Pd Pd Pd B Pd B Pd Pd B Pd B Pd Pd Pd Pd Pd Pd B Pd B Pd Pd B Pd B Pd Pd Pd Pd Pd Pd B Pd B Pd Pd B Pd B Pd Pd Pd Pd Pd Pd B Pd B Pd Pd B Pd B Pd Pd Pd Pd Pd Pd B Pd B Pd Pd B Pd B Pd Pd Pd C W W W W C C W W W W C C W W W W C C W W W W C C W W W W C C W W W W C C W W W W C C W W W W C C W W W W C C W W W W C C W W W W C C W W W W C C W W W W C C W W W W C C W W W W C C W W W W C", "substrate_atoms": 112, "positions_from_the_learned_potential_A": [[4.39, 5.5, 7.25], [0.15, 0.66, 7.5], [6.26, 3.53, 7.72], [3.63, 3.58, 7.88], [4.36, 1.51, 7.87], [2.49, 0.45, 8.1], [1.93, 2.48, 8.35], [2.01, 5.16, 8.65], [5.8, 0.28, 9.1], [-0.48, 6.07, 9.16], [0.42, 3.98, 9.43], [4.39, 4.09, 9.69], [3.87, 6.94, 9.81], [6.46, 2.06, 10.1], [3.76, 1.42, 10.67], [1.92, 3.53, 10.97], [1.4, 6.49, 11.19], [5.37, 6.47, 11.26], [-0.54, 4.46, 11.54], [4.37, 3.23, 11.62], [3.8, 5.3, 12.11], [1.37, 1.1, 12.28], [0.84, 3.14, 12.77], [5.75, 1.99, 12.82], [2.23, 6.91, 13.12], [-0.66, 6.92, 13.14], [3.25, 2.86, 13.35], [1.42, 4.98, 13.68], [5.57, 4.35, 14.27], [3.74, 6.46, 14.6], [0.77, 2.4, 14.81], [4.76, 2.41, 14.83], [5.68, 0.36, 15.13], [-0.73, 6.18, 15.18], [3.19, 1.24, 15.71], [3.18, 3.99, 15.85], [2.59, 6.01, 16.35], [0.68, 4.85, 16.44], [1.66, 2.84, 16.74], [5.55, 2.86, 16.8], [5.04, 5.71, 16.93], [0.78, 1.0, 17.29], [4.91, 0.25, 17.77], [3.16, 2.51, 18.27], [2.66, 5.35, 18.36], [-0.47, 5.11, 18.33], [0.57, 3.27, 18.79], [6.07, 1.71, 18.64], [4.99, 4.14, 19.79], [4.85, 6.86, 19.43], [2.8, 1.75, 20.14], [0.77, 1.1, 20.72], [3.68, 5.69, 20.72], [0.45, 5.73, 20.12], [4.88, 1.42, 20.34], [2.37, 4.0, 20.79], [-0.06, 12.48, 7.25], [2.57, 7.64, 7.5], [1.82, 10.51, 7.72], [-0.82, 10.56, 7.88], [-0.08, 8.49, 7.87], [4.92, 7.43, 8.1], [4.35, 9.46, 8.35], [4.44, 12.14, 8.65], [1.36, 7.27, 9.1], [1.94, 13.05, 9.16], [2.84, 10.96, 9.43], [-0.05, 11.07, 9.69], [-0.57, 13.92, 9.81], [2.01, 9.04, 10.1], [-0.68, 8.4, 10.67], [4.34, 10.51, 10.97], [3.83, 13.47, 11.19], [0.93, 13.45, 11.26], [1.89, 11.44, 11.54], [-0.08, 10.21, 11.62], [-0.65, 12.28, 12.11], [3.8, 8.09, 12.28], [3.27, 10.13, 12.77], [1.3, 8.97, 12.82], [4.65, 13.89, 13.12], [1.77, 13.9, 13.14], [-1.2, 9.84, 13.35], [3.85, 11.96, 13.68], [1.12, 11.33, 14.27], [-0.71, 13.44, 14.6], [3.2, 9.38, 14.81], [0.31, 9.39, 14.83], [1.24, 7.34, 15.13], [1.7, 13.16, 15.18], [5.61, 8.2, 15.64], [-1.28, 10.95, 15.87], [-1.81, 13.04, 16.31], [3.14, 11.84, 16.42], [4.04, 9.78, 16.7], [1.11, 9.8, 16.75], [0.6, 12.62, 16.87], [3.21, 7.85, 17.21], [0.47, 7.21, 17.84], [5.53, 9.27, 18.16], [-1.79, 12.55, 18.32], [2.07, 12.2, 18.34], [3.01, 10.17, 18.64], [0.95, 9.03, 18.79], [0.64, 11.06, 19.45], [0.62, 13.81, 19.27], [4.29, 8.85, 20.06], [2.39, 7.82, 19.92], [-0.75, 12.75, 20.45], [3.0, 12.69, 20.17], [-0.23, 8.48, 20.61], [4.98, 10.87, 20.23], [5.88, 4.28, 33.07], [3.95, 4.7, 32.82], [3.87, 7.35, 32.82], [5.83, 2.82, 31.43], [5.93, 5.73, 31.43], [2.44, 4.28, 31.42], [4.41, 2.53, 29.9], [3.95, 7.47, 29.89], [3.86, 4.58, 29.89], [5.97, 5.76, 28.35], [5.79, 2.8, 28.35], [3.91, 6.02, 28.34], [5.88, 4.28, 26.84], [3.82, 4.54, 26.83], [4.0, 7.49, 26.85], [5.84, 2.83, 25.27], [5.92, 5.71, 25.27], [2.44, 4.28, 25.29], [4.48, 2.56, 23.71], [3.95, 7.46, 23.82], [3.86, 4.59, 23.79], [5.86, 5.7, 22.23], [5.86, 3.04, 22.21], [3.91, 6.11, 22.22], [4.87, 11.26, 33.07], [2.94, 11.68, 32.82], [4.88, 0.37, 32.82], [4.82, 9.8, 31.43], [4.92, 12.71, 31.43], [1.43, 11.26, 31.42], [3.4, 9.52, 29.9], [4.96, 0.49, 29.89], [2.85, 11.56, 29.89], [4.96, 12.74, 28.35], [4.78, 9.78, 28.35], [2.9, 13.01, 28.34], [4.88, 11.27, 26.85], [2.82, 11.52, 26.86], [5.01, 0.53, 26.83], [4.83, 9.8, 25.34], [4.91, 12.7, 25.28], [1.44, 11.28, 25.33], [3.39, 9.5, 23.8], [4.95, 0.46, 23.73], [2.86, 11.53, 23.83], [4.87, 12.59, 22.31], [4.92, 9.82, 22.47], [2.82, 12.9, 22.24], [1.94, 7.77, 33.07], [0.01, 8.19, 32.82], [-0.07, 10.84, 32.82], [1.89, 6.31, 31.43], [1.98, 9.22, 31.43], [5.37, 7.77, 31.42], [0.47, 6.02, 29.9], [0.01, 10.96, 29.89], [-0.08, 8.07, 29.89], [2.03, 9.25, 28.35], [1.85, 6.29, 28.35], [-0.03, 9.51, 28.34], [1.94, 7.76, 26.85], [-0.12, 8.03, 26.85], [0.06, 11.0, 26.85], [1.87, 6.32, 25.29], [1.98, 9.21, 25.31], [5.39, 7.76, 25.31], [0.45, 6.03, 23.7], [0.02, 10.99, 23.84], [-0.06, 8.08, 23.8], [2.02, 9.14, 22.25], [1.93, 6.48, 22.28], [0.08, 9.6, 22.31], [2.95, 0.79, 33.07], [1.02, 1.21, 32.82], [0.94, 3.86, 32.82], [0.88, 13.29, 31.43], [2.99, 2.24, 31.43], [6.38, 0.78, 31.42], [-0.54, 13.01, 29.9], [1.02, 3.98, 29.89], [0.93, 1.09, 29.89], [3.04, 2.27, 28.35], [0.84, 13.27, 28.35], [0.98, 2.53, 28.34], [2.95, 0.79, 26.83], [0.89, 1.06, 26.81], [1.07, 4.0, 26.83], [0.88, 13.33, 25.26], [3.02, 2.23, 25.28], [6.36, 0.78, 25.27], [-0.5, 13.02, 23.69], [1.03, 4.0, 23.78], [0.87, 1.05, 23.73], [2.93, 2.05, 22.41], [0.85, 13.39, 22.1], [0.92, 2.6, 22.23]], "relaxed_positions_A": [[4.39, 5.5, 7.25], [0.15, 0.66, 7.5], [6.26, 3.53, 7.72], [3.63, 3.58, 7.88], [4.36, 1.51, 7.87], [2.49, 0.45, 8.1], [1.93, 2.48, 8.35], [2.01, 5.16, 8.65], [5.8, 0.28, 9.1], [-0.48, 6.07, 9.16], [0.42, 3.98, 9.43], [4.39, 4.09, 9.69], [3.87, 6.94, 9.81], [6.46, 2.06, 10.1], [3.76, 1.42, 10.67], [1.92, 3.53, 10.97], [1.4, 6.49, 11.19], [5.37, 6.47, 11.26], [-0.54, 4.46, 11.54], [4.37, 3.23, 11.62], [3.8, 5.3, 12.11], [1.37, 1.1, 12.28], [0.84, 3.14, 12.77], [5.75, 1.99, 12.82], [2.23, 6.91, 13.12], [-0.66, 6.92, 13.14], [3.25, 2.86, 13.35], [1.42, 4.98, 13.68], [5.57, 4.35, 14.27], [3.74, 6.46, 14.6], [0.77, 2.4, 14.81], [4.76, 2.41, 14.83], [5.68, 0.36, 15.13], [-0.73, 6.18, 15.18], [3.19, 1.24, 15.69], [3.17, 4.0, 15.86], [2.6, 6.0, 16.38], [0.67, 4.85, 16.45], [1.65, 2.85, 16.75], [5.54, 2.84, 16.79], [5.01, 5.73, 16.95], [0.78, 0.99, 17.28], [4.91, 0.25, 17.77], [3.15, 2.49, 18.25], [2.63, 5.33, 18.41], [-0.54, 5.03, 18.34], [0.55, 3.26, 18.8], [6.16, 1.61, 18.72], [4.92, 4.18, 19.82], [4.79, 6.95, 19.46], [2.78, 1.81, 20.15], [0.71, 1.11, 20.7], [3.61, 5.73, 20.69], [0.36, 5.76, 20.1], [4.84, 1.45, 20.35], [2.25, 4.01, 20.86], [-0.06, 12.48, 7.25], [2.57, 7.64, 7.5], [1.82, 10.51, 7.72], [-0.82, 10.56, 7.88], [-0.08, 8.49, 7.87], [4.92, 7.43, 8.1], [4.35, 9.46, 8.35], [4.44, 12.14, 8.65], [1.36, 7.27, 9.1], [1.94, 13.05, 9.16], [2.84, 10.96, 9.43], [-0.05, 11.07, 9.69], [-0.57, 13.92, 9.81], [2.01, 9.04, 10.1], [-0.68, 8.4, 10.67], [4.34, 10.51, 10.97], [3.83, 13.47, 11.19], [0.93, 13.45, 11.26], [1.89, 11.44, 11.54], [-0.08, 10.21, 11.62], [-0.65, 12.28, 12.11], [3.8, 8.09, 12.28], [3.27, 10.13, 12.77], [1.3, 8.97, 12.82], [4.65, 13.89, 13.12], [1.77, 13.9, 13.14], [-1.2, 9.84, 13.35], [3.85, 11.96, 13.68], [1.12, 11.33, 14.27], [-0.71, 13.44, 14.6], [3.2, 9.38, 14.81], [0.31, 9.39, 14.83], [1.24, 7.34, 15.13], [1.7, 13.16, 15.18], [5.6, 8.2, 15.63], [-1.29, 10.97, 15.88], [-1.83, 13.03, 16.29], [3.11, 11.82, 16.42], [4.03, 9.77, 16.71], [1.09, 9.81, 16.74], [0.59, 12.66, 16.89], [3.19, 7.84, 17.22], [0.42, 7.21, 17.83], [5.51, 9.28, 18.15], [-1.82, 12.56, 18.31], [2.09, 12.18, 18.32], [2.98, 10.14, 18.68], [0.88, 9.04, 18.76], [0.61, 11.08, 19.39], [0.6, 13.82, 19.32], [3.96, 8.91, 20.52], [2.28, 7.78, 19.91], [-0.74, 12.74, 20.5], [2.98, 12.67, 20.17], [-0.25, 8.51, 20.63], [5.0, 10.87, 20.22], [5.86, 4.28, 33.09], [3.93, 4.7, 32.83], [3.85, 7.35, 32.84], [5.82, 2.82, 31.45], [5.91, 5.73, 31.44], [2.43, 4.27, 31.44], [4.4, 2.53, 29.92], [3.94, 7.47, 29.9], [3.85, 4.58, 29.9], [5.96, 5.76, 28.37], [5.77, 2.79, 28.37], [3.89, 6.02, 28.36], [5.86, 4.28, 26.86], [3.81, 4.55, 26.84], [3.98, 7.5, 26.86], [5.83, 2.83, 25.29], [5.91, 5.72, 25.28], [2.41, 4.27, 25.3], [4.43, 2.55, 23.75], [3.92, 7.46, 23.85], [3.84, 4.58, 23.8], [5.85, 5.64, 22.24], [5.84, 2.98, 22.27], [3.9, 6.1, 22.21], [4.85, 11.26, 33.09], [2.92, 11.68, 32.83], [4.86, 0.37, 32.84], [4.81, 9.8, 31.45], [4.9, 12.71, 31.44], [1.42, 11.26, 31.44], [3.39, 9.52, 29.92], [4.95, 0.49, 29.9], [2.84, 11.56, 29.9], [4.95, 12.74, 28.37], [4.76, 9.78, 28.37], [2.89, 13.0, 28.36], [4.86, 11.27, 26.87], [2.81, 11.53, 26.87], [4.99, 0.52, 26.85], [4.82, 9.81, 25.34], [4.9, 12.71, 25.3], [1.43, 11.27, 25.33], [3.37, 9.49, 23.81], [4.94, 0.47, 23.76], [2.85, 11.52, 23.83], [4.85, 12.6, 22.33], [4.87, 9.79, 22.43], [2.83, 12.91, 22.23], [1.92, 7.77, 33.09], [-0.01, 8.19, 32.83], [-0.09, 10.84, 32.84], [1.88, 6.31, 31.45], [1.97, 9.22, 31.44], [5.36, 7.77, 31.44], [0.46, 6.02, 29.92], [-0.0, 10.96, 29.9], [-0.09, 8.07, 29.9], [2.02, 9.25, 28.37], [1.83, 6.29, 28.37], [-0.05, 9.51, 28.36], [1.92, 7.75, 26.87], [-0.14, 8.02, 26.87], [0.05, 11.0, 26.87], [1.86, 6.32, 25.3], [1.97, 9.2, 25.33], [5.38, 7.77, 25.31], [0.43, 6.03, 23.73], [0.01, 11.0, 23.85], [-0.07, 8.07, 23.78], [2.02, 9.13, 22.24], [1.9, 6.47, 22.32], [0.06, 9.62, 22.3], [2.93, 0.79, 33.09], [1.0, 1.21, 32.83], [0.92, 3.86, 32.84], [0.87, 13.29, 31.45], [2.98, 2.24, 31.44], [6.37, 0.78, 31.44], [-0.55, 13.01, 29.92], [1.01, 3.98, 29.9], [0.92, 1.09, 29.9], [3.03, 2.27, 28.37], [0.82, 13.27, 28.37], [0.96, 2.53, 28.36], [2.93, 0.78, 26.86], [0.87, 1.06, 26.84], [1.05, 4.0, 26.85], [0.87, 13.32, 25.28], [2.98, 2.23, 25.31], [6.35, 0.79, 25.28], [-0.52, 13.01, 23.72], [1.0, 4.02, 23.77], [0.89, 1.05, 23.76], [2.92, 2.06, 22.42], [0.86, 13.39, 22.15], [0.92, 2.59, 22.2]], "largest_force_eV_per_A": 0.064}, "run_times": ["structure search with the learned potential PET-MAD and D3 (208 atoms): 447 s on 16 vCPUs (AMD EPYC).", "r²SCAN+rVV10 relaxation of a slab in our DFT code, 5 runs (96 to 208 atoms): 306 to 2,219 s each on 16 vCPUs (AMD EPYC, Intel Xeon).", "r²SCAN+rVV10 single point of a slab in our DFT code, 2 runs (208 atoms): 313 to 331 s each on 60 vCPUs (AMD EPYC).", "r²SCAN+rVV10 single point of a slab in our DFT code, 3 runs (96 to 112 atoms): 126 to 178 s each on 16 vCPUs (Intel Xeon)."]}